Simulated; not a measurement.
{"formula": "AuAlSe2", "space_group": "Ibam", "property": "point defect", "of": {"defect": "Br on Se's site"}, "method": {"name": "r²SCAN+rVV10 supercell at one k-point, searched from several starting structures in PBEsol, corrected for its size, and set against HSE06's band edges", "program": "VASP 6.6.1, with our DFT code for the band edges and the permittivity, and pydefect 0.10.1 for the correction"}, "notes": ["Charges from +1 to −3 were calculated, in a supercell of 48 atoms whose images lie 11.3 Å apart. There, at one mean-value k-point, away from Γ, VASP relaxed 19 defect structures with PBEsol, and then, with r²SCAN+rVV10, the best at each charge that the defect held. A relaxation stops, often at its first step in the second functional, once it is predicted to gain under 4 meV more in the first or 8 meV in the second, and that gain is counted. One that runs out of steps may have up to 50 meV left. The size correction (after Kumagai and Oba) uses a static permittivity of 5.9 to 9.5 by axis.", "Br₂ is taken as no richer than at 1000 K and 1 bar, and all else is at 0 K.", "The remaining notes are on the crystal's structure and ground state.", "The gap in r²SCAN+rVV10 is typically 20 to 30% too narrow, by our tests.", "With spin–orbit coupling a gap in r²SCAN+rVV10 is usually too narrow, so it needn't be nearer the real one than the gap without."], "caution": "Some of these results are doubtful; see the notes after them.", "structure": {"cell": {"a": 6.598, "b": 9.407, "c": 6.189}, "sites": [["Au", "4c", 0, 0, 0], ["Al", "4b", 0.5, 0, 0.25], ["Se", "8j", 0.1911, 0.3551, 0]], "relaxed_in": "r²SCAN+rVV10", "starting_structure": "a guess, made by putting other elements into another crystal's structure, and relaxing or resizing it with learned potentials"}, "values": {"host_band_gap_eV": 2.03, "stable_charges": [1, -1], "transition_levels": [{"charges": "+1/-1", "above_valence_band_eV": 0.78, "below_conduction_band_eV": 1.26}], "formation_energy_with_fermi_level_at_valence_band_top_eV": {"+1": 1.49, "-1": 3.05, "-2": 5.17, "-3": 7.28}, "formation_energy_with_fermi_level_in_mid_gap_eV": 2.03, "growth_for_these_energies": {"favours_the_defect": "most", "chemical_potentials_from_elements_at_0_K_eV": {"Br": -1.08, "Se": -0.18}, "in_equilibrium_with": ["elemental Au", "Br₂ gas at 1000 K and 1 bar", "solid AuSe from the Materials Project"]}}, "ground_state": {"method": "r²SCAN+rVV10", "program": "our DFT code", "energy_above_hull_meV_per_atom": 1, "magnetic_order": "none"}, "notes_on_the_results": {"notes": ["Aligned by the mean electrostatic potential, HSE06's valence-band top lies 0.30 eV below r²SCAN+rVV10's, and its conduction-band bottom 0.14 eV above r²SCAN+rVV10's, whose gap is 1.60 eV with the supercell's settings. These values leave out spin–orbit coupling, which narrows the ground state's gap by 0.13 eV. Unless it is said below, a deep level stays put while those edges move, so its depth changes by that edge's shift.", "The level (+1/−1) takes more than one electron at once (negative U), and there the charge 0 lies 0.28 eV higher with its hole self-trapped (and its self-interaction taken out).", "At a charge of +1, it has 1 Au at 2.52 Å and 2 Al at 2.55 Å, where Se had 2 Al at 2.42 Å and 1 Au at 2.45 Å. At a charge of −1, it has 2 Al at 2.53 to 2.73 Å and 2 Au at 3.02 to 3.16 Å, where Se had 2 Al at 2.42 Å and 1 Au at 2.45 Å, and lies 0.8 Å off the site, and one Au atom has moved 0.9 Å off its site.", "At a charge of −3 it or the atoms near it can rearrange, but the best such structure that was found misses being stable by 0.16 eV where it comes nearest: it has 2 Al at 2.53 to 2.97 Å and 1 Au at 2.98 Å, where Se had 2 Al at 2.42 Å and 1 Au at 2.45 Å (of which 1 Au is now 3.26 Å away), and lies 1.0 Å off the site, and one Au atom has moved 1.1 Å towards the defect's site.", "The following capture's numbers are only for information, and aren't settled, since one of its two states is never stable. At a charge of 0 the defect can capture an electron from the conduction-band bottom, which frees 1.54 eV. The atoms then move, by 4.6 amu^½ Å in mass-weighted distance, and give 0.41 eV to phonons, so the emission peaks at 1.13 eV. Of that relaxation, 0.02 eV is the correction for the cell's size, mostly for the ions' polarisation beyond it. The motion and its forces are only those within the cell. By the forces that set off that motion, the phonons' mean energy is 25 meV, and so the Huang–Rhys factor is 16. That makes the band 0.24 eV wide at half its height in the cold, and 0.36 eV at 300 K. The two states' parabolas cross 0.78 eV up, which is the classical barrier to capture without light. Any error in HSE06's gap passes into these energies. This capture is at the level (0/−1), 0.50 eV above the valence-band top and 1.54 eV below the conduction-band bottom. That isn't among the levels above, since the state at a charge of 0 misses being stable by 0.28 eV where it comes nearest. In that state the hole traps itself. 35% of its orbital is on one Au, with 21% on one Br nearby. The Au's 2 bonds to Se, of 2.70 to 3.06 Å, shorten by between 0.00 and 0.07 Å, and its bond to Br, of 3.16 Å, shortens by 0.29 Å.", "At a charge of −3 at least one starting structure didn't settle, or rearranged the whole cell, and is left out.", "With the Fermi level at the valence-band top, the formation energy is 2.55 eV at a charge of 0. By these runs that charge is never stable.", "The size correction reaches 1.9 eV, so the energy at a charge of −3 is less sure. Only the nearest neighbours are listed, so longer bonds may be left out.", "The remaining notes are on the crystal's structure and ground state.", "Only estimates put some other structures of this formula higher, so one may still be lower. They rest partly on a stored DFT result in our DFT code's r²SCAN+D4, shifted by a fit to the scale of our DFT code's r²SCAN+rVV10, and partly on a structure that a learned potential relaxed, and DFT didn't."], "on_the_method": {"known_error": "Twenty donors' levels were 0.15 eV from measured ones on average, but the seven deeper than 0.1 eV were 0.4 off and the worst 1.4; formation energies were 0.5 eV off for Schottky and Frenkel pairs, nearly all in halides, and a like calculation of neutral oxygen vacancies was 0.8 eV off."}}, "run_times": {"this_property": ["Our DFT code, r²SCAN single point, 2 runs (8 atoms): 5 s (48 k-points) and 9 s (192 k-points) on 4 vCPUs (AMD EPYC).", "Our DFT code, r²SCAN single point with band energies, 5 runs (8 atoms, 48 k-points): from 5 s (bands at 7 k-points) to 16 s (bands at 76 k-points) on 4 vCPUs (AMD EPYC), summing to 38 s.", "Our DFT code, HSE06 single point with band energies (8 atoms, 48 k-points, bands at 2 k-points): 20 s on 16 vCPUs (AMD EPYC).", "Our DFT code, r²SCAN single point with band energies (8 atoms, 5×5×5 k-mesh, bands at 4 k-points): 9 s on 4 vCPUs (Intel Xeon).", "Our DFT code, r²SCAN DFPT Γ-point phonons, permittivity and Born charges with their ground state (8 atoms, 72 k-points, further k-points of its own for the field's response): 40 s on 16 vCPUs (Intel Xeon).", "pydefect, finite-size charge corrections, 24 runs: 2 to 4 s each on 4 vCPUs, summing to 72 s.", "Its runs, timed or not, include those on the perfect crystal, and any on an element, but not those behind its hull of competing phases."]}}